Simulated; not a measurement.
{"formula": "BaHfS3", "space_group": "Pnma", "property": "quasiparticle band gap", "method": {"name": "G₀W₀ from r²SCAN, without phonons or spin–orbit coupling, but for the values that name the coupling", "program": "dft", "known_error": "In our tests on nine chalcogenides, nitrides and silicides of early transition metals, G₀W₀ from r²SCAN missed the measured gap by 0.15 eV on average, and was usually too wide."}, "notes": ["For the gap with spin–orbit coupling, each band edge is moved as the coupling moves it in r²SCAN.", "The DFT code gives the quasiparticle levels, and our own scripts extrapolate them in plane waves and k-points and interpolate them onto a denser mesh of k-points.", "Coordinates of k are in the reciprocal axes of the conventional cell."], "caution": "Some of these results are doubtful; see the notes after them.", "values": {"band_gap_eV": 2.44, "gap_type": "direct, or nearly so", "valence_top_at": "Γ", "conduction_bottom_at": "Γ", "least_direct_gap_eV": 2.44, "numerical_error_eV": 0.08, "quasiparticle_weight_at_valence_top": 0.76, "quasiparticle_weight_at_conduction_bottom": 0.78, "gap_between_the_same_states_in_r²SCAN_eV": 1.57, "gap_between_the_same_states_with_bare_exchange_eV": 8.2, "band_gap_with_spin_orbit_eV": 2.34, "least_direct_gap_with_spin_orbit_eV": 2.34}, "structure": {"cell": {"a": 7.059, "b": 9.96, "c": 7.012}, "sites": [["Ba", "4c", 0.0412, 0.25, 0.4917], ["Hf", "4a", 0, 0, 0], ["S", "4c", 0.4961, 0.25, 0.5591], ["S", "8d", 0.2144, 0.5308, 0.7147]], "relaxed_in": "r²SCAN", "starting_structure": "a calculated one from the Materials Project"}, "ground_state": {"method": "r²SCAN", "program": "dft", "energy_above_hull_meV_per_atom": 0, "band_gap_eV": 1.57, "band_gap_with_spin_orbit_eV": 1.47, "magnetic_order": "none"}, "notes_on_the_results": {"notes": ["Other k-points, in another valley or along a flat band, lie so near an edge in energy that whether the gap is direct is too close to tell. Taken at face value, the valence band is 0.02 eV lower at the zone-boundary point k = (0.5, 0, 0.5) than at Γ.", "On 16 k-points, with the screening and the empty bands cut off at 100 eV, G₀W₀'s gap is an unconverged 2.24 eV. Extrapolating the mesh, from 4 and 16 points, changes that by +0.07 eV. Extrapolating the basis, by runs with harder PAW files and cutoffs of up to 260 eV on a coarser mesh, and by a remainder that is fitted to higher cutoffs in small cells, changes it by +0.13 eV. The numerical error is about ±0.08 eV, mostly from the k-mesh.", "The remaining notes are on the crystal's structure and ground state.", "Learned potentials relaxed some other structures of this formula and put them higher, and DFT didn't calculate them, so one may still be lower."]}, "run_times": {"this_property": ["G₀W₀@r²SCAN quasiparticle energies with their ground state, 3 runs (20 atoms): from 30 s (2 k-points, 1,228 bands, 100 eV screening cutoff) to 71 s (2 k-points, 1,313 bands, 105 eV screening cutoff) on 4 vCPUs (AMD EPYC), summing to 2.8 min.", "G₀W₀@r²SCAN quasiparticle energies with their ground state, 2 runs (20 atoms): 48 s (2 k-points, 2,481 bands, 165 eV screening cutoff) and 76 s (16 k-points, 1,228 bands, 100 eV screening cutoff) on 16 vCPUs (AMD EPYC).", "G₀W₀@r²SCAN quasiparticle energies with their ground state (20 atoms, 2 k-points, 4,802 bands, 260 eV screening cutoff): 97 s on 60 vCPUs (Intel Xeon).", "r²SCAN single point with band energies (20 atoms, 24 k-points, bands at 1 k-point): 15 s on 4 vCPUs (AMD EPYC).", "r²SCAN+SOC single point with band energies (20 atoms, 24 k-points, with a search for the band edges over many further k-points): 39 s on 16 vCPUs (AMD EPYC).", "Together these used 2.5 vCPU-hours."]}}